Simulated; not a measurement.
{"formula": "Sm(IO3)3", "space_group": "P2_1/c", "property": "point defect", "of": {"defect": "Y on Sm's site"}, "method": {"name": "r²SCAN supercell at one k-point, searched from several starting structures in PBEsol, corrected for its size, and set against HSE06's band edges", "program": "VASP 6.6.1, with our DFT code for the band edges and the permittivity, and pydefect 0.10.1 for the correction"}, "notes": ["Charges from +2 to −2 were calculated, in a supercell of 104 atoms whose images lie 11.2 Å apart. There, at one mean-value k-point, away from Γ, VASP relaxed 19 defect structures with PBEsol, and then, with r²SCAN, the best at each charge that the defect held. A relaxation stops, often at its first step in the second functional, once it is predicted to gain under 4 meV more in the first or 8 meV in the second, and that gain is counted. One that runs out of steps may have up to 50 meV left. The size correction (after Kumagai and Oba) uses a static permittivity of 7.9 to 9.7 by axis.", "An electron that might trap itself beside it wasn't sought. This Y has its usual valence at a charge of 0, so at −2 the last electrons may be trapped on the host's atoms beside it. Only the nearest neighbours are listed, so longer bonds may be left out. HSE06 often makes so wide a gap too narrow, by a few tenths of an eV or, in the widest, by over 2 eV, so levels may lie further from one edge or both than is given, and one just inside the true gap may be missed. The edges' error also passes into the formation energies of charged states, and of those with a shallow or localised carrier.", "The remaining notes are on the crystal's structure and ground state.", "Sm is calculated as trivalent, with its 4f electrons held in the core, so their moment and levels are left out. Its PAW file is pslibrary's, regenerated with an added f projector that was set by agreement with VASP.", "Sm's empty 4f level may really lie below the conduction band, and narrow the gap.", "The gap in r²SCAN is usually too narrow, unless a real 4f level lies inside it.", "The ground state's values with spin–orbit coupling are our DFT code's without it, plus the changes that VASP finds in r²SCAN, since our DFT code can't add it with our PAW files that hold 4f electrons in the core."], "caution": "Some of these results are doubtful; see the notes after them.", "values": {"host_band_gap_eV": 4.99, "stable_charges": [0], "further_charges_may_be_stable": true, "transition_levels": [], "formation_energy_with_fermi_level_at_valence_band_top_eV": {"0": 0.05}, "formation_energy_with_fermi_level_in_mid_gap_eV": 0.05, "growth_for_these_energies": {"chemical_potentials_from_elements_at_0_K_eV": {"Y": -10.11, "Sm": -9.99}, "in_equilibrium_with": ["I₂ gas at 1000 K and 1 bar", "solid Sm₃IO₈ (structure by analogy)", "solid Y₃IO₈ (structure by analogy)"]}}, "structure": {"cell": {"a": 7.205, "b": 8.596, "c": 13.499, "beta": 99.6}, "sites": [["Sm", "4e", 0.1736, 0.2433, 0.1444], ["I", "4e", 0.1692, 0.7061, 0.112], ["I", "4e", 0.2681, 0.0223, 0.8904], ["I", "4e", 0.3282, 0.544, 0.8578], ["O", "4e", 0.0224, 0.5232, 0.3873], ["O", "4e", 0.0283, 0.1691, 0.4864], ["O", "4e", 0.1478, 0.6919, 0.825], ["O", "4e", 0.1586, 0.5274, 0.1824], ["O", "4e", 0.233, 0.2086, 0.8256], ["O", "4e", 0.3207, 0.0792, 0.0205], ["O", "4e", 0.338, 0.0285, 0.2327], ["O", "4e", 0.3627, 0.6641, 0.0466], ["O", "4e", 0.4745, 0.1727, 0.6354]], "relaxed_in": "r²SCAN", "starting_structure": "a calculated one from the Materials Project"}, "ground_state": {"method": "r²SCAN", "program": "our DFT code", "energy_above_hull_meV_per_atom": 6, "magnetic_order_without_4f_moments": "none"}, "notes_on_the_results": {"notes": ["Aligned by the mean electrostatic potential, HSE06's valence-band top lies 0.60 eV below r²SCAN's, and its conduction-band bottom 0.37 eV above r²SCAN's, whose gap is 4.03 eV with the supercell's settings. These values leave out spin–orbit coupling, which narrows the ground state's gap by 0.04 eV. The 4f electrons of Sm are held in the core, so any band edge, level or trapping that they would bring is left out. Unless it is said below, a deep level stays put while those edges move, so its depth changes by that edge's shift.", "At a charge of 0, it has 8 O at 2.26 to 2.53 Å, where Sm had 8 O at 2.31 to 2.55 Å. At a charge of −2, it has 8 O at 2.25 to 2.51 Å, where Sm had 8 O at 2.31 to 2.55 Å, and one O atom has moved 1.7 Å off its site. At a charge of +1 the defect has the localised hole. It is shared by two O, which close from 2.70 to 2.35 Å and hold 59% and 31% of its orbital.", "At a charge of +2 it or the atoms near it can rearrange, but the best such structure that was found misses being stable by 0.45 eV where it comes nearest: it has 7 O at 2.25 to 2.47 Å, where Sm had 8 O at 2.31 to 2.55 Å (of which 1 O is now 2.99 Å away), and lies 0.4 Å off the site, and 2 O atoms have moved 1.1 to 1.2 Å off their sites, and two O have formed a bond of 1.44 Å.", "By these energies the crystal can't form from I₂ and O₂ at 1000 K and 1 bar (−1.06 eV for I and −1.10 eV for O), so the growth that needs the least of those gases is taken, whether or not it is the best. The competing phases have Sm only as trivalent, so a real phase with another valence could raise the defect's least cost.", "The following capture's numbers are only for information, and aren't settled, since the energy of one of its two charges isn't. At a charge of +1 the defect can capture an electron from the conduction-band bottom, which frees 4.14 eV. The atoms then move, by 6.9 amu^½ Å in mass-weighted distance, and give 1.45 eV to phonons, so the emission peaks at 2.69 eV. Of that relaxation, 0.22 eV is the correction for the cell's size, mostly for the ions' polarisation beyond it. The motion and its forces are only those within the cell. By the forces that set off that motion, the phonons' mean energy is 45 meV, and so the Huang–Rhys factor is 32. That makes the band 0.60 eV wide at half its height in the cold, and 0.72 eV at 300 K. The two states' parabolas cross 1.2 eV up, which is the classical barrier to capture without light. Any error in HSE06's gap passes into these energies.", "At a charge of −2 at least one starting structure didn't settle, or rearranged the whole cell, and is left out.", "At a charge of −2, but for the move of the conduction-band bottom to HSE06's, electrons are bound hardly more deeply than in the perfect crystal, if at all, and may lie on the host. So that charge isn't counted. A hole traps itself beside it by 0.85 eV, and in the perfect crystal by 0.79 eV, so the defect hardly binds it, and the energy and levels at a charge of +1 aren't counted. Whether a charge more negative than 0 is stable isn't known, since that turns on an energy that this method can't give.", "These numbers aren't settled, and are only for information. With the Fermi level at the valence-band top, the formation energy came out at −0.36 eV at a charge of +2, −0.80 eV at +1, 4.34 eV at −1 and 7.46 eV at −2. A localised carrier's energy is from an orbital of the distorted cell without it, and moves with its band edge from r²SCAN to HSE06. Counted from the valence-band top, the runs put the level (+1/0) at 0.85 eV and the level (0/−2) at 3.71 eV.", "The remaining notes are on the crystal's structure and ground state.", "The crystal lies 6 meV per atom above another structure of this formula, one built by analogy with a form of PrI₃O₉, in space group P2_1/c too but with its atoms arranged differently."], "on_the_method": {"known_error": "This sort of defect wasn't checked systematically, but donors' levels deeper than 0.1 eV were 0.4 eV from measured ones on average, and anion vacancies' 0.6 eV; formation energies were 0.5 eV off for Schottky and Frenkel pairs, nearly all in halides, and a like calculation of neutral oxygen vacancies was 0.8 eV off."}}, "run_times": {"this_property": ["Our DFT code, r²SCAN single point (52 atoms, 18 k-points): 10 s on 16 vCPUs (AMD EPYC).", "Our DFT code, HSE06 single point with band energies (52 atoms, 8 k-points, bands at 1 k-point): 6.9 min on 32 vCPUs (Intel Xeon).", "Our DFT code, r²SCAN single point with band energies (52 atoms, 24 k-points, bands at 4 k-points): 12 s on 16 vCPUs (AMD EPYC).", "Our DFT code, r²SCAN DFPT Γ-point phonons, permittivity and Born charges with their ground state (52 atoms, 18 k-points): 83 min on 16 vCPUs (AMD EPYC).", "pydefect, finite-size charge corrections, 24 runs: 2 to 5 s each on 4 vCPUs (AMD EPYC), summing to 57 s.", "Its runs, timed or not, include those on the perfect crystal, and any on an element, but not those behind its hull of competing phases."]}}